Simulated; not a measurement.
{"material": "amorphous Al₀.₅Ta₀.₅O₁.₇₁N₀.₁₉ on monolayer MoSe₂", "family": "amorphous insulators on monolayer channels", "design": {"channel": "MoSe2", "host": "Ta", "guest": "Al", "share": 0.5, "nitrogen": 0.1}, "what": "one periodic stack of amorphous Al₀.₅Ta₀.₅O₁.₇₁N₀.₁₉ and monolayer MoSe₂, with two interfaces", "formula": "Al22Mo12Ta22H8N8O80Se24", "method": "A stack is periodic, with one perfect trigonal prismatic sheet of 12 formula units between the two faces of a film of the insulator. The film was melted and quenched alone by the learned potential PET-MAD, with every mass set to 25 u, and four hydrogens on each face, which extra anions balance (two H₂O in an oxide). Restraints kept it within 21 Å, the anions apart, and each hydrogen on an anion near its face. That potential, with D3's dispersion, laid the sheet on the film and set the stack's height. Then r²SCAN+rVV10 relaxed its atoms for up to about eight steps at Γ, and r²SCAN at one other k-point lined up the sheet and the film's middle by the potentials at their atoms. The insulator's edges are medians over 6 cells of the glass alone, which PET-MAD quenched and r²SCAN relaxed. They are from PBE0 with 1/ε∞ of exact exchange, in one snapshot of PET-MAD's zero-point and 300 K vibrations. The sheet is cut from the 2H crystal, as r²SCAN+rVV10 relaxes that. Its edges are the free sheet's in HSE06, each moved as spin–orbit coupling moves r²SCAN's. The code is our DFT code, but for the crystal, the spin–orbit shifts and the glass's ε∞, which are VASP's.", "check_against_measurements": {"summary": "This method failed its check, against 20 barriers for holes by photoemission on MoS₂ and WS₂ of one or more layers. A change of insulator was 1.31 eV off (root mean square), where 0.5 was allowed and predicting no change gives 1.28. The values were 1.0 eV off, and the worst, one each of TiO₂ and ZnO, 2.5 eV. Three changes of channel on silica were 0.95 eV off, against 0.57. Six conduction edges by internal photoemission were from 0.4 eV too low to 1.4 eV too high. These figures are from before hydrogen was tethered to the anions in the melt. The channel's gap, which the barrier for electrons subtracts, is unchecked, as are the density, the permittivity and the bonds.", "properties": {}}, "caveats": ["The barriers rest on the dipoles of the film's faces, which the potential and the assumed amount of hydrogen set, and the standard errors leave that out. The potential feels no long-range field, and nothing keeps a film unpolarised. So a stack's barriers are for the film's middle, between faces whose own can differ by 2 eV. An insulator that is grown on a sheet may meet it quite differently, and its screening of the sheet's gap isn't included.", "A stack has a gap if r²SCAN gives it over 0.3 eV at its one k-point. The others are averaged in, and the mean is unsound if they are the majority.", "By our own rule, a cell is partly crystallised if its cations' strongest Bragg peak is over half a perfect crystal's. Glassy ones have 0.15 to 0.4 of it, and some lie between.", "The hybrid's gaps of these glasses can miss those of real films by about 2 eV either way. Silica's is 9.9 eV against a measured 8.9 (Afanas'ev and Stesmans, 2000).", "The quick quench leaves defects in some films, such as molecules of water, or silicon with under four anions."], "this_stack": {"electron_barrier_ev": 0.277, "hole_barrier_ev": 3.253, "r2scan_gap_at_one_k_point_ev": 1.502}, "mean_of_all_stacks": {"electron_barrier_ev": 0.963, "hole_barrier_ev": 2.58, "percent_with_a_gap": 100.0}, "partly_crystallised": false, "strongest_bragg_peak_of_the_cations": 0.241, "closest_pair_across_without_hydrogen": {"atoms": "Se–N", "angstrom": 3.05}, "hydrogens_on_no_anion": 0, "oxygens_with_two_or_more_hydrogens": 0, "quench_ps": 14.1, "structure_from_learned_potential": {"lattice_angstrom": [[11.46, 0.0, 0.0], [-5.73, 9.924, 0.0], [0.0, 0.0, 26.565]], "sites_fractional": [["Mo", 0.1675, 0.666, 0.0544], ["Se", 0.8319, 0.332, 0.9906], ["Se", 0.8318, 0.3323, 0.1158], ["Mo", 0.3316, 0.9974, 0.0542], ["Se", 0.0024, 0.6675, 0.9932], ["Se", 0.9984, 0.6642, 0.1157], ["Mo", 0.1645, 0.1644, 0.0536], ["Se", 0.8329, 0.8318, 0.9911], ["Se", 0.831, 0.831, 0.1162], ["Mo", 0.3316, 0.4983, 0.0533], ["Se", 0.9983, 0.1647, 0.9912], ["Se", 0.998, 0.1649, 0.1157], ["Mo", 0.4984, 0.8316, 0.0535], ["Se", 0.1647, 0.4987, 0.9912], ["Se", 0.165, 0.4974, 0.1159], ["Mo", 0.4972, 0.3303, 0.0532], ["Se", 0.1656, 0.9981, 0.9916], ["Se", 0.1654, 0.9988, 0.1164], ["Mo", 0.6653, 0.6657, 0.0533], ["Se", 0.3307, 0.3307, 0.991], ["Se", 0.3315, 0.3315, 0.1155], ["Mo", 0.8322, 0.9977, 0.0536], ["Se", 0.4982, 0.665, 0.991], ["Se", 0.4983, 0.6648, 0.1155], ["Mo", 0.6657, 0.1657, 0.0533], ["Se", 0.3323, 0.8322, 0.9912], ["Se", 0.333, 0.832, 0.1166], ["Mo", 0.8324, 0.4982, 0.0533], ["Se", 0.497, 0.1631, 0.9913], ["Se", 0.4992, 0.1655, 0.116], ["Mo", 0.999, 0.8325, 0.0543], ["Se", 0.6643, 0.4975, 0.9914], ["Se", 0.6644, 0.4981, 0.1148], ["Mo", 0.9978, 0.3313, 0.0534], ["Se", 0.6661, 0.9993, 0.9914], ["Se", 0.6654, 0.9988, 0.1156], ["N", 0.2286, 0.8572, 0.7376], ["Al", 0.3166, 0.5813, 0.7774], ["O", 0.6807, 0.9673, 0.7594], ["O", 0.4096, 0.0467, 0.5061], ["Al", 0.1758, 0.1617, 0.6116], ["O", 0.455, 0.6011, 0.6214], ["Ta", 0.5477, 0.0601, 0.65], ["Ta", 0.7836, 0.7645, 0.4085], ["O", 0.0144, 0.4302, 0.3796], ["O", 0.3297, 0.6109, 0.7098], ["O", 0.0037, 0.6562, 0.4236], ["O", 0.0129, 0.1475, 0.6241], ["O", 0.1571, 0.7142, 0.8392], ["N", 0.7205, 0.8609, 0.4574], ["Al", 0.1053, 0.5116, 0.3212], ["Al", 0.0115, 0.7091, 0.3589], ["Al", 0.6031, 0.8751, 0.4098], ["O", 0.9816, 0.3917, 0.858], ["Ta", 0.883, 0.7488, 0.7849], ["N", 0.4532, 0.137, 0.7044], ["O", 0.7559, 0.2217, 0.3382], ["O", 0.9407, 0.2232, 0.7697], ["N", 0.6494, 0.5593, 0.4131], ["O", 0.714, 0.0591, 0.4175], ["Ta", 0.9827, 0.5539, 0.8472], ["Al", 0.0999, 0.5499, 0.655], ["Al", 0.0285, 0.3811, 0.7341], ["O", 0.6152, 0.3573, 0.319], ["O", 0.948, 0.5685, 0.6502], ["O", 0.4733, 0.6884, 0.3951], ["Al", 0.5374, 0.7218, 0.3307], ["N", 0.8786, 0.5709, 0.8931], ["Ta", 0.8085, 0.0493, 0.6234], ["O", 0.9257, 0.2066, 0.4765], ["O", 0.0609, 0.5525, 0.7257], ["O", 0.6327, 0.0104, 0.5996], ["O", 0.8236, 0.993, 0.5552], ["O", 0.2628, 0.083, 0.429], ["O", 0.21, 0.7253, 0.6578], ["O", 0.8749, 0.7381, 0.3533], ["Ta", 0.8577, 0.2335, 0.3941], ["Al", 0.7686, 0.1544, 0.7482], ["O", 0.2437, 0.653, 0.3526], ["O", 0.0959, 0.2128, 0.8606], ["O", 0.6901, 0.1304, 0.5115], ["O", 0.1483, 0.1102, 0.3444], ["Al", 0.0916, 0.7689, 0.6843], ["Ta", 0.6642, 0.5105, 0.4857], ["O", 0.8406, 0.3569, 0.4429], ["Al", 0.0429, 0.3001, 0.8248], ["O", 0.0711, 0.3814, 0.6701], ["Ta", 0.5538, 0.4611, 0.3503], ["O", 0.242, 0.4191, 0.4111], ["O", 0.645, 0.1465, 0.7916], ["O", 0.2067, 0.0531, 0.7759], ["O", 0.1582, 0.4365, 0.7837], ["O", 0.1371, 0.5101, 0.5918], ["O", 0.4523, 0.0468, 0.3193], ["Ta", 0.7817, 0.033, 0.4917], ["O", 0.6038, 0.685, 0.7231], ["O", 0.481, 0.9068, 0.6914], ["O", 0.108, 0.7772, 0.2306], ["O", 0.7053, 0.6245, 0.8065], ["O", 0.2809, 0.1949, 0.6653], ["O", 0.9043, 0.2766, 0.5777], ["O", 0.9362, 0.7143, 0.7197], ["O", 0.002, 0.5952, 0.3148], ["O", 0.8816, 0.5503, 0.788], ["N", 0.4018, 0.0103, 0.8277], ["O", 0.8379, 0.3356, 0.7264], ["Ta", 0.8608, 0.5047, 0.7143], ["Ta", 0.2081, 0.6031, 0.5285], ["O", 0.5543, 0.2013, 0.4041], ["O", 0.5172, 0.3282, 0.796], ["O", 0.7349, 0.4106, 0.52], ["Al", 0.461, 0.591, 0.6863], ["O", 0.1256, 0.9273, 0.662], ["Ta", 0.2583, 0.0457, 0.7103], ["Ta", 0.4144, 0.477, 0.5724], ["Al", 0.5927, 0.1999, 0.3387], ["O", 0.6174, 0.2578, 0.6329], ["Ta", 0.8339, 0.3131, 0.5174], ["O", 0.2095, 0.0677, 0.5682], ["O", 0.7458, 0.1231, 0.6791], ["Al", 0.5404, 0.1972, 0.8248], ["N", 0.5785, 0.8962, 0.8654], ["N", 0.8375, 0.5122, 0.2205], ["O", 0.5765, 0.5619, 0.5306], ["O", 0.8271, 0.6854, 0.4808], ["Ta", 0.5051, 0.305, 0.6689], ["O", 0.333, 0.545, 0.5237], ["Ta", 0.364, 0.8682, 0.3423], ["O", 0.0265, 0.8418, 0.8278], ["O", 0.176, 0.8629, 0.3577], ["O", 0.3847, 0.9942, 0.6116], ["O", 0.6049, 0.2615, 0.8833], ["Al", 0.7186, 0.859, 0.7255], ["Ta", 0.2733, 0.9494, 0.5534], ["Ta", 0.5489, 0.4918, 0.7714], ["O", 0.6967, 0.8327, 0.3601], ["O", 0.1652, 0.3894, 0.3097], ["Ta", 0.5306, 0.9374, 0.8079], ["O", 0.7725, 0.9052, 0.6624], ["Al", 0.002, 0.7725, 0.4686], ["O", 0.6688, 0.4478, 0.7087], ["O", 0.4241, 0.5263, 0.8005], ["Ta", 0.1788, 0.2873, 0.3599], ["Ta", 0.4325, 0.1681, 0.4536], ["Ta", 0.219, 0.8925, 0.8081], ["O", 0.9879, 0.1882, 0.3776], ["O", 0.5444, 0.5842, 0.3072], ["O", 0.4531, 0.8982, 0.4017], ["O", 0.2915, 0.7777, 0.5494], ["O", 0.4693, 0.814, 0.3045], ["O", 0.1128, 0.8287, 0.5171], ["O", 0.3832, 0.7614, 0.7815], ["O", 0.4841, 0.3376, 0.4785], ["O", 0.447, 0.4345, 0.7056], ["Al", 0.0012, 0.6117, 0.2478], ["Al", 0.0189, 0.5135, 0.4375], ["Al", 0.0677, 0.3271, 0.6071], ["O", 0.2244, 0.329, 0.5859], ["O", 0.4702, 0.3653, 0.6037], ["O", 0.38, 0.3362, 0.3621], ["Al", 0.1381, 0.9878, 0.3837], ["O", 0.8583, 0.8821, 0.7603], ["O", 0.1025, 0.5304, 0.2517], ["Al", 0.299, 0.5917, 0.4055], ["O", 0.205, 0.614, 0.4536], ["O", 0.0115, 0.4912, 0.5072], ["O", 0.9941, 0.89, 0.4262], ["Al", 0.3269, 0.7726, 0.7116], ["H", 0.0757, 0.8373, 0.2221], ["H", 0.766, 0.4362, 0.2415], ["H", 0.7921, 0.5533, 0.2007], ["H", 0.132, 0.4871, 0.2282], ["H", 0.8238, 0.5983, 0.9143], ["H", 0.6796, 0.3518, 0.8862], ["H", 0.6091, 0.8761, 0.898], ["H", 0.1184, 0.1518, 0.8442]]}, "structure_after_r2scan": {"lattice_angstrom": [[11.46, 0.0, 0.0], [-5.73, 9.924, 0.0], [0.0, 0.0, 26.565]], "sites_fractional": [["Mo", 0.17, 0.712, 0.0526], ["Se", 0.8343, 0.3759, 0.9895], ["Se", 0.8347, 0.3766, 0.1145], ["Mo", 0.3351, 0.0443, 0.0527], ["Se", 0.0052, 0.714, 0.9906], ["Se", 0.0022, 0.7113, 0.1149], ["Mo", 0.1694, 0.2109, 0.0523], ["Se", 0.8366, 0.8787, 0.9893], ["Se", 0.8351, 0.8775, 0.115], ["Mo", 0.3358, 0.5443, 0.0518], ["Se", 0.0024, 0.2103, 0.9895], ["Se", 0.0021, 0.2106, 0.1145], ["Mo", 0.5022, 0.8779, 0.0523], ["Se", 0.1679, 0.5445, 0.9895], ["Se", 0.1689, 0.5433, 0.1144], ["Mo", 0.5019, 0.3778, 0.0523], ["Se", 0.1693, 0.0446, 0.9895], ["Se", 0.1685, 0.044, 0.1155], ["Mo", 0.6691, 0.7122, 0.0517], ["Se", 0.3354, 0.377, 0.9894], ["Se", 0.3356, 0.3781, 0.1148], ["Mo", 0.8351, 0.0441, 0.0522], ["Se", 0.5019, 0.7117, 0.9893], ["Se", 0.5023, 0.711, 0.1146], ["Mo", 0.6682, 0.2101, 0.0521], ["Se", 0.3359, 0.8784, 0.9897], ["Se", 0.336, 0.8782, 0.1152], ["Mo", 0.8366, 0.5442, 0.0521], ["Se", 0.5008, 0.2103, 0.9901], ["Se", 0.5025, 0.2115, 0.1151], ["Mo", 0.0028, 0.879, 0.0525], ["Se", 0.6684, 0.544, 0.9897], ["Se", 0.6702, 0.5466, 0.1141], ["Mo", 0.0009, 0.3763, 0.0519], ["Se", 0.6686, 0.0441, 0.9894], ["Se", 0.6689, 0.0443, 0.1148], ["N", 0.2276, 0.8438, 0.7368], ["Al", 0.3158, 0.5684, 0.7781], ["O", 0.6854, 0.9553, 0.7582], ["O", 0.4023, 0.028, 0.505], ["Al", 0.1756, 0.1492, 0.6116], ["O", 0.4544, 0.5882, 0.6218], ["Ta", 0.5481, 0.0483, 0.6501], ["Ta", 0.7771, 0.7501, 0.4093], ["O", 0.0075, 0.4134, 0.381], ["O", 0.3304, 0.5979, 0.7104], ["O", 0.9966, 0.6413, 0.4257], ["O", 0.0119, 0.1336, 0.6239], ["O", 0.1593, 0.7001, 0.8376], ["N", 0.7112, 0.8463, 0.4575], ["Al", 0.095, 0.493, 0.3218], ["Al", 0.0066, 0.6966, 0.3614], ["Al", 0.5946, 0.8605, 0.4093], ["O", 0.9795, 0.3732, 0.858], ["Ta", 0.8846, 0.7334, 0.7883], ["N", 0.451, 0.1228, 0.7037], ["O", 0.7472, 0.2042, 0.3391], ["O", 0.9415, 0.209, 0.7689], ["N", 0.6435, 0.545, 0.4133], ["O", 0.7035, 0.0442, 0.4191], ["Ta", 0.9866, 0.5379, 0.8469], ["Al", 0.1015, 0.5382, 0.6553], ["Al", 0.0282, 0.3681, 0.7345], ["O", 0.6093, 0.3418, 0.319], ["O", 0.9539, 0.5671, 0.6516], ["O", 0.4657, 0.6719, 0.3947], ["Al", 0.5314, 0.7063, 0.3303], ["N", 0.8873, 0.5632, 0.8921], ["Ta", 0.8078, 0.0342, 0.624], ["O", 0.9178, 0.1905, 0.4766], ["O", 0.0616, 0.5397, 0.7258], ["O", 0.6308, 0.9923, 0.6004], ["O", 0.8219, 0.9798, 0.5547], ["O", 0.2541, 0.0758, 0.431], ["O", 0.2128, 0.7129, 0.658], ["O", 0.8714, 0.7278, 0.3546], ["Ta", 0.8489, 0.2175, 0.3951], ["Al", 0.77, 0.1413, 0.7476], ["O", 0.2367, 0.6345, 0.3515], ["O", 0.0974, 0.1941, 0.8581], ["O", 0.6834, 0.1192, 0.5128], ["O", 0.1405, 0.0946, 0.3452], ["Al", 0.0874, 0.7516, 0.683], ["Ta", 0.6589, 0.4973, 0.4864], ["O", 0.8331, 0.3418, 0.444], ["Al", 0.0427, 0.2835, 0.8248], ["O", 0.0699, 0.3685, 0.6701], ["Ta", 0.5481, 0.4456, 0.3502], ["O", 0.2336, 0.4021, 0.412], ["O", 0.6431, 0.1333, 0.7884], ["O", 0.2055, 0.0386, 0.7755], ["O", 0.157, 0.4239, 0.7841], ["O", 0.1333, 0.4963, 0.5918], ["O", 0.4458, 0.0317, 0.3166], ["Ta", 0.7725, 0.0182, 0.4927], ["O", 0.6049, 0.6708, 0.7233], ["O", 0.4817, 0.8975, 0.6928], ["O", 0.1602, 0.7843, 0.2545], ["O", 0.7039, 0.6089, 0.8077], ["O", 0.2798, 0.1801, 0.6651], ["O", 0.901, 0.2619, 0.5782], ["O", 0.9377, 0.702, 0.7225], ["O", 0.9956, 0.5808, 0.3181], ["O", 0.8808, 0.5356, 0.7886], ["N", 0.4031, 0.9982, 0.8255], ["O", 0.8394, 0.3237, 0.7264], ["Ta", 0.8617, 0.4937, 0.7154], ["Ta", 0.2054, 0.5889, 0.5282], ["O", 0.542, 0.1807, 0.4032], ["O", 0.5156, 0.3135, 0.7951], ["O", 0.7338, 0.4015, 0.5214], ["Al", 0.4611, 0.5772, 0.6869], ["O", 0.1247, 0.9104, 0.6598], ["Ta", 0.2546, 0.0281, 0.7101], ["Ta", 0.4122, 0.4638, 0.5729], ["Al", 0.5839, 0.1834, 0.3381], ["O", 0.6158, 0.2438, 0.6322], ["Ta", 0.8282, 0.3, 0.5189], ["O", 0.2118, 0.0582, 0.5673], ["O", 0.748, 0.1126, 0.6781], ["Al", 0.5417, 0.1841, 0.8236], ["N", 0.5829, 0.8901, 0.8632], ["N", 0.8638, 0.5711, 0.2208], ["O", 0.5745, 0.5523, 0.5313], ["O", 0.8197, 0.6736, 0.4805], ["Ta", 0.5039, 0.2912, 0.669], ["O", 0.33, 0.531, 0.5235], ["Ta", 0.3543, 0.8518, 0.338], ["O", 0.0305, 0.8319, 0.8294], ["O", 0.1705, 0.8499, 0.3618], ["O", 0.3868, 0.9808, 0.6104], ["O", 0.6124, 0.2468, 0.8812], ["Al", 0.7226, 0.8439, 0.7265], ["Ta", 0.2698, 0.9345, 0.554], ["Ta", 0.5485, 0.4786, 0.772], ["O", 0.689, 0.8186, 0.3606], ["O", 0.1582, 0.3731, 0.3103], ["Ta", 0.5323, 0.9254, 0.8056], ["O", 0.7755, 0.8918, 0.6633], ["Al", 0.9955, 0.7593, 0.4703], ["O", 0.6693, 0.434, 0.7086], ["O", 0.4233, 0.513, 0.8006], ["Ta", 0.1709, 0.2715, 0.3605], ["Ta", 0.4251, 0.1532, 0.454], ["Ta", 0.2208, 0.8796, 0.8081], ["O", 0.9787, 0.1722, 0.3781], ["O", 0.5404, 0.5695, 0.3073], ["O", 0.4436, 0.881, 0.3978], ["O", 0.2908, 0.7638, 0.5484], ["O", 0.4613, 0.796, 0.3029], ["O", 0.1062, 0.8125, 0.5188], ["O", 0.3817, 0.7482, 0.7815], ["O", 0.4833, 0.3248, 0.479], ["O", 0.4471, 0.4207, 0.7055], ["Al", 0.019, 0.623, 0.2525], ["Al", 0.012, 0.4978, 0.4385], ["Al", 0.0654, 0.3136, 0.6073], ["O", 0.2219, 0.3159, 0.5863], ["O", 0.4681, 0.3524, 0.6038], ["O", 0.3736, 0.3228, 0.3625], ["Al", 0.1321, 0.9749, 0.3858], ["O", 0.8599, 0.8657, 0.7622], ["O", 0.081, 0.5055, 0.2528], ["Al", 0.2915, 0.5754, 0.4048], ["O", 0.1995, 0.599, 0.4533], ["O", 0.008, 0.4732, 0.5075], ["O", 0.9881, 0.8779, 0.4283], ["Al", 0.327, 0.7609, 0.712], ["H", 0.1636, 0.8541, 0.2334], ["H", 0.7796, 0.4863, 0.2318], ["H", 0.8346, 0.6291, 0.2023], ["H", 0.116, 0.4738, 0.2267], ["H", 0.829, 0.5733, 0.9182], ["H", 0.6877, 0.3363, 0.8852], ["H", 0.6155, 0.8831, 0.8978], ["H", 0.1211, 0.1347, 0.8412]]}, "definitions": "The barrier for holes is the channel's valence edge less the insulator's, and that for electrons is the insulator's conduction edge less the channel's. By our own rule, the glass's valence edge passes over one filled level for every 20 anions, which in oxides usually puts it 0.2 to 0.7 eV under the highest, and with nitrogen can put it further. Its conduction edge passes over up to as many empty levels that are spread over fewer than ten atoms.", "run_times": ["r²SCAN and HSE06 on the channel in our DFT code, 2 runs (3 to 12 atoms): 10 to 58 s each on 16 vCPUs (AMD EPYC).", "melt, quench and vibrations of the glass with PET-MAD, 6 runs (110 atoms): 1,590 to 1,681 s each on 4 vCPUs (AMD EPYC).", "r²SCAN relaxation of the glass in our DFT code, 6 runs (110 atoms): 153 to 321 s each on 16 vCPUs (AMD EPYC, Intel Xeon).", "levels of the glass in our DFT code, once with HSE06 and twice with dielectric-dependent PBE0, 6 runs (110 atoms): 190 to 351 s each on 16 vCPUs (AMD EPYC).", "melt and quench of the film with PET-MAD, 16 runs (140 atoms): 858 to 1,289 s each on 4 vCPUs (Intel Xeon).", "relaxation of the sheet on the film with PET-MAD and D3, 16 runs (176 atoms): 309 to 745 s each on 4 vCPUs (AMD EPYC, Intel Xeon).", "r²SCAN+rVV10 relaxation of the stack in our DFT code, 16 runs (176 atoms): 89 to 219 s each on 16 vCPUs (AMD EPYC, Intel Xeon)."]}